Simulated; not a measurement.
{"formula": "Ba2PuPoO6", "space_group": "P-1", "property": "relaxed structure and formation energy", "method": {"name": "r²SCAN+U (U = 1 eV on Pu)", "program": "dft", "known_error": "On 18 oxides and halides of Np and Pu in our tests, each left out of the fit of its elements' energies, it missed measured formation enthalpies by 0.04 eV per atom on average, but, partly against estimated enthalpies, it put some halides 0.05 to 0.27 too low."}, "notes": ["DFT took every step of the relaxation. No distortion of lower symmetry was looked for, except any that an order of spins or orbitals brings, so the crystal may be unstable against one.", "The hull is built from a list of measured and predicted phases of these elements, in the same method. Most of those were relaxed by a learned potential and then loosely by DFT, which in a few left the potential's cell as it was.", "The energies of the metals with a U, and of O₂, F₂ and Cl₂, each have a shift that is fitted to measured formation enthalpies.", "The density takes Po's mass number as 209.", "The density takes Pu's mass number as 244.", "A label such as O1 counts that element's sites, in the structure's order.", "Nearly all the compounds of Po from which the hull is built are copies of like elements' compounds, so a missing competing phase is likelier than usual.", "The moments on plutonium are the spins alone, without the orbital moment, which opposes the spin and is usually as large or larger. The real moments on plutonium, and their order, may be quite different, or they may vanish.", "The formation energy isn't corrected for spin–orbit coupling.", "In our tests on NpO₂ and PuO₂, the gap in r²SCAN+U was 0.9 to 1.4 eV too narrow (against the measured gaps in McCleskey et al., J. Appl. Phys. 113, 013515, 2013).", "With spin–orbit coupling a gap in r²SCAN+U is usually too narrow, so it needn't be nearer the real one than the gap without.", "r²SCAN+U can choose the wrong magnetic order, or give one to a crystal that really has none."], "caution": "Some of these results are doubtful; see the notes after them.", "values": {"formation_energy_eV_per_atom": -2.711, "energy_above_hull_meV_per_atom": 0, "band_gap_eV": 1.2, "gap_is_direct": false, "least_direct_gap_eV": 1.63, "density_g_per_cm3": 8.08, "volume_Å3_per_atom": 16.94, "magnetic_order": "ferromagnetic", "kind_of_order_is_decided_in_this_method": false, "net_moment_μB_per_formula_unit": 4.0, "band_gap_with_spin_orbit_eV": 1.07, "dimensions_of_bonding": 3, "is_polar": false, "nearest_neighbours_Å": {"Pu–O": 2.23, "Po–O": 2.24, "Ba–O": 2.68}, "neighbours": {"Ba": "12 O at 2.68 to 3.56 Å [distorted BaO₁₂ cuboctahedron]", "Pu": "6 O at 2.23 Å [PuO₆ octahedron]", "Po": "6 O (4 at 2.24 and 2 at 2.25 Å) [PoO₆ octahedron]", "O1": "1 Pu at 2.23 Å, 1 Po at 2.24 Å and 4 Ba (2 at 2.77 to 2.85 and 2 at 3.35 to 3.46 Å)", "O2": "1 Pu at 2.23 Å, 1 Po at 2.25 Å and 4 Ba (2 at 2.80 to 2.85 and 2 at 3.36 to 3.45 Å)", "O3": "1 Pu at 2.23 Å, 1 Po at 2.24 Å and 3 Ba (1 at 2.68, 1 at 3.07 and 1 at 3.24 Å)"}, "shortest_distances_of_other_pairs_Å": {"Ba–Po": 3.76, "Ba–Pu": 3.77}, "lowest_mixture_of_other_formulas": [{"formula": "BaPoO3", "space_group": "I4/mcm", "share_of_atoms": 0.5, "formation_energy_eV_per_atom": -2.041, "structure_is_by_analogy": true}, {"formula": "BaPuO3", "space_group": "Pnma", "share_of_atoms": 0.5, "formation_energy_eV_per_atom": -3.381, "structure_is_from": "the Materials Project"}], "energy_above_that_mixture_meV_per_atom": 0}, "structure": {"cell": {"a": 6.181, "b": 6.183, "c": 6.21, "alpha": 60.33, "beta": 60.24, "gamma": 60.64}, "sites": [["Ba", "2i", 0.2413, 0.258, 0.2549], ["Pu", "1a", 0, 0, 0], ["Po", "1h", 0.5, 0.5, 0.5], ["O", "2i", 0.2006, 0.7159, 0.298], ["O", "2i", 0.2098, 0.6996, 0.8026], ["O", "2i", 0.3279, 0.1709, 0.7409]], "relaxed_in": "r²SCAN+U (U = 1 eV on Pu)", "before_relaxation": {"source": "a calculated one, made by putting other elements into a structure from the Materials Project or the Crystallography Open Database, with its cell estimated from like compounds, by learned potentials and a fit to DFT's volumes", "space_group": "R-3", "cell": {"a": 6.253, "c": 14.964}, "sites": [["Ba", "6c", 0, 0, 0.2467], ["Pu", "3a", 0, 0, 0], ["Po", "3b", 0, 0, 0.5], ["O", "18f", 0.0381, 0.4414, 0.7453]]}}, "notes_on_the_results": {"notes": ["The values with spin–orbit coupling rest on a further run, with no atom moved and the spins started along c. All the others leave it out. Spin–orbit coupling is strong in Po, and we haven't tested its effect on these compounds' formation energies. In those of the next element, At, that was about 0.2 eV for each At atom.", "Another state ties with parallel spins, which are shown by convention.", "The crystal's relaxation began in space group R-3 with 10 atoms in the primitive cell, and didn't keep that symmetry.", "Through its 12 O, Ba shares faces with 6 Ba, 4 Pu and 4 Po, and corners with 12 Ba. Through its 6 O, Pu shares faces with 8 Ba, and corners with 6 Po. Through its 6 O, Po shares faces with 8 Ba, and corners with 6 Pu.", "The formation energy is relative to bcc Ba, Pu's fitted energy, simple cubic Po and O₂'s fitted energy.", "Another structure of this formula, one built by analogy with a form of Ba₂PaPuO₆, in space group Fm-3m, lies 35 meV per atom above the crystal.", "Polonium and plutonium have no stable isotopes, so this crystal is radioactive.", "The magnetic order is undecided, since the lowest states are too close to rank with confidence.", "The gap depends on the order: in r²SCAN+U and on the same k-points, another state, with opposed spins and no net moment, has a gap that is 0.14 eV wider.", "Occupations of the f shells' natural orbitals, out of 1 for each spin, with U = 1 eV on Pu: Pu, majority 0.99 × 4, 0.17, 0.16, 0.14 and minority 0.12, 0.11 × 2, 0.05, 0.04 × 2, 0.00. These 5f orbitals are found without spin–orbit coupling, which would mix them, so the real states are combinations of them.", "The electrons with a U may settle in several states, and this is the lowest that a search found in this cell. The orbitals with a U have less symmetry than the starting structure, and the atoms were free to follow. An order of f orbitals can distort a crystal far more here than it really does.", "The band gap is indirect, from the zone-boundary point k = (0, 0, 0.5) to the zone-boundary point k = (0, 0.5, 0.5). Both edges of the gap belong to the majority spin. The least direct gap within one spin lies at a point near k = (0.02, −0.27, 0.31). Here k is in the reciprocal axes of the conventional cell."]}, "run_times": {"relaxation_and_ground_state": ["r²SCAN+U single point, 12 runs (10 atoms, spin-polarised): from 25 s (3×3×3 k-mesh, light settings) to 3.4 min (60 k-points) on 4 vCPUs, summing to 21 min.", "r²SCAN+U single point, 8 runs (20 atoms, spin-polarised): from 84 s (30 k-points, light settings) to 4.6 min (108 k-points) on 16 vCPUs (Intel Xeon), summing to 24 min.", "r²SCAN+U search for the lowest filling of the orbitals, 3 runs (10 atoms, spin-polarised, light settings): from 2.4 min (3×3×3 k-mesh) to 2.7 min (16 k-points) on 4 vCPUs (Intel Xeon), summing to 7.7 min.", "r²SCAN+U relaxation, 4 runs (10 atoms, spin-polarised): from 74 s (60 k-points, 7 steps) to 21 min (6×6×6 k-mesh, 20 steps) on 16 vCPUs, summing to 32 min.", "r²SCAN+U single point with band energies, 3 runs (10 atoms, 6×6×6 k-mesh, spin-polarised): from 46 s (bands at 15 k-points) to 54 s (bands at 228 k-points) on 16 vCPUs (Intel Xeon), summing to 2.5 min.", "r²SCAN+U single point with band energies (10 atoms, 60 k-points, bands at 15 k-points, spin-polarised): 65 s on 4 vCPUs (Intel Xeon).", "r²SCAN+U+SOC single point with band energies, 2 runs (10 atoms, 60 k-points): 1.9 min (bands at 15 k-points) and 5.8 min (with a search for the band edges over many further k-points) on 16 vCPUs (Intel Xeon).", "Together these used 20 vCPU-hours."]}}